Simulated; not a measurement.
{"formula": "Na3VOS3", "space_group": "Cmc2_1", "property": "electronic permittivity and Born charges", "method": {"name": "HSE06 perturbation theory, with the ions held, on the structure from r²SCAN", "program": "dft", "known_error": "In our tests of HSE06 on 19 crystals without moments, the electronic permittivity was typically 2% from the measured one, and at worst 35% too low."}, "notes": ["The indices and the reflectance, at normal incidence, hold well below the gap and above the vibrations, and the polarisability is by Clausius and Mossotti's relation. A single permittivity is a mean over directions, and the single index and the reflectance follow from the mean electronic permittivity. The principal indices are listed lowest first, and the birefringence is their spread.", "Tensors have x along a and y in the plane of a and b, and a Born tensor is that of the atom at its site's listed position, with a row for each direction of the field. An element's sites are numbered in the structure's order.", "The structure's stability wasn't tested in HSE06.", "The remaining notes are on the crystal's structure and ground state.", "In our tests on thirteen oxides of pentavalent V, the gap in r²SCAN was from 13% narrower than the measured one to 30% wider, and more often wider."], "structure": {"cell": {"a": 9.652, "b": 11.871, "c": 5.87}, "sites": [["Na", "4a", 0, 0.1186, 0], ["Na", "8b", 0.2065, 0.3794, 0.02], ["V", "4a", 0, 0.2965, 0.419], ["O", "4a", 0, 0.3014, 0.1374], ["S", "4a", 0, 0.1187, 0.5158], ["S", "8b", 0.1895, 0.376, 0.5344]], "relaxed_in": "r²SCAN", "starting_structure": "a measured one from the Crystallography Open Database"}, "values": {"electronic_permittivity": 3.71, "refractive_index": 1.93, "principal_refractive_indices": [1.767, 1.993, 2.009], "birefringence": 0.242, "reflectance_below_the_gap": 0.1, "electronic_polarisability_Å3_per_formula_unit": 19.1, "electronic_permittivity_tensor": [[4.04, 0, 0], [0, 3.97, 0], [0, 0, 3.12]], "born_charges_e": [{"site": "Na1", "mean": 1.34, "tensor": [[1.52, 0, 0], [0, 1.25, -0.01], [0, 0.23, 1.25]]}, {"site": "Na2", "mean": 1.12, "tensor": [[1.06, -0.42, -0.01], [-0.25, 1.11, 0.01], [-0.22, -0.11, 1.2]]}, {"site": "V", "mean": 2.59, "tensor": [[2.89, 0, 0], [0, 2.79, -0.06], [0, 0.12, 2.07]]}, {"site": "O", "mean": -1.44, "tensor": [[-0.76, 0, 0], [0, -0.62, 0.14], [0, 0.03, -2.94]]}, {"site": "S1", "mean": -1.69, "tensor": [[-1.06, 0, 0], [0, -3.09, 0.48], [0, 0.17, -0.91]]}, {"site": "S2", "mean": -1.52, "tensor": [[-2.35, -0.75, -0.51], [-0.92, -1.28, -0.29], [-0.34, -0.17, -0.93]]}]}, "ground_state": {"method": "r²SCAN", "program": "dft", "energy_above_hull_meV_per_atom": 0, "magnetic_order": "none"}, "run_times": {"this_property": ["HSE06 single point (16 atoms, 3×3×3 k-mesh): 25 s on 16 vCPUs (AMD EPYC).", "HSE06 DFPT permittivity and Born charges with their ground state (16 atoms, 3×3×3 k-mesh, further k-points of its own for the field's response): 54 s on 32 vCPUs (AMD EPYC).", "Together these used 35 vCPU-minutes."]}}